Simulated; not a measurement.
{"material": "amorphous SiO₂/largely crystalline HfO₂ with an oxide layer of 75% Sr and 25% Eu", "family": "dipole layers between amorphous silica and largely crystalline hafnia", "design": {"dopant": "Eu", "codopant": "Sr", "share": 75}, "added_cations_1e14_per_cm2": {"Eu": 1.81, "Sr": 5.44}, "method": "Learned potentials made this structure. NEP89 quenched the two films, and PET-MAD relaxed them, and then, with every mass set to 25 u, melted the middle of the stack at 5000 K, held it at 3200 K for 4.5 ps, cooled it to 1400 K in 9 ps and then to 100 K, and relaxed it. r²SCAN in VASP at 420 eV (PAW, Γ point, dipole correction) then relaxed it for up to 12 steps, towards 0.12 eV/Å. Atoms tagged 0 stayed where the potentials put them, and those tagged 2 moved as one body. A threshold shift is the vacuum step of a blank, which is the same stack with a layer of HfO₂, less this stack's. The learned potential is poor for open 4f shells, so it melted Y in place of Eu, and only the DFT relaxation tells the two apart. There Eu is trivalent, with its 4f electrons held in the core, so their levels are left out of the gap. Our DFT code has no PAW file of Eu, Gd or Yb with 4f in the core, so VASP calculated these cells. The undoped ones are our DFT code's.", "check_against_measurements": "This method missed its check: for six elements, differences between mean shifts were 0.32 V off, where 0.25 was allowed and predicting no change gives 0.44. That supports a large change's direction, and not its size. The other quantities are unchecked. No measured shift was compared for Eu. Measured with Sr alone, in other stacks: the most negative of five caps of unknown dose (Kirsch et al., Applied Physics Letters, 2008), whose shifts were 0.25 to 0.6 V in size (Sivasubramani et al., VLSI Symposium 2007).", "limits": "There is no silicon channel, gate metal or fixed charge, and the layer was put at the interface by hand. The potentials have no explicit long-range electrostatics. PET-MAD's energies favour large dipoles more than r²SCAN's do, so it probably exaggerates differences between layers. The slab's free faces can set its gap. The melt's height is fixed by an assumed volume for each oxide, which the added thickness mostly repeats.", "note": "This is one small glass. Its step scatters from glass to glass by 0.6 to 1.2 V, depending on the layer, so only the mean of many is a prediction. A state's shares are of its weight inside VASP's PAW spheres, and another division would give other shares.", "zero_of_the_shifts": "The blank only adds HfO₂ to HfO₂, which should shift nothing, yet its vacuum step lies 0.26 ± 0.05 V from that of the stack with no layer, for an unknown cause. So the zero of these shifts is unsure by about that much, and those from the blank were mostly more negative than the measured ones.", "threshold_shift_of_all_cells_V": {"mean": -1.008, "standard_error": 0.083, "cells": 128, "mean_from_the_stack_with_no_layer": -0.743}, "r2SCAN": {"vacuum_step_hafnia_less_silica_eV": -0.905, "slab_gap_eV": 3.883, "highest_filled_state_shares": {"Si": 0.01, "O": 0.98, "Hf": 0.0, "Sr": 0.01, "Eu": 0.0}, "lowest_empty_state_shares": {"Si": 0.01, "O": 0.24, "Hf": 0.62, "Sr": 0.05, "Eu": 0.09}, "threshold_shift_V": -0.056, "largest_force_left_eV_per_angstrom": 0.172, "dopants": {"Eu": {"effective_coordination_number": 6.04, "oxygen_bond_angstrom": 2.358, "share_of_its_oxygens_on_Si": 0.25, "share_of_its_oxygens_on_Hf": 0.83}, "Sr": {"effective_coordination_number": 5.56, "oxygen_bond_angstrom": 2.549, "share_of_its_oxygens_on_Si": 0.71, "share_of_its_oxygens_on_Hf": 0.32}}, "Si_O_Si_bridges": 41, "oxygens_on_one_Si": 14, "O_O_bonds": 0}, "structure_from_the_learned_potentials": {"cell_angstrom": [10.5, 10.5, 29.0], "elements": "Si O Si O O Si Si O Si O O O O Si O Si O O O O Si O Si O O Si Si Si O O O O Si O O Si O O O Si O O O Si O Si O O O O O O O Si Si O O O O O O O Si Si Si O Si O O Si O O Hf Hf Hf Hf Hf O O O Hf Hf O Hf Hf O O O O O O Hf O O O O O O Hf Hf O Hf O O O O O O Hf O O O Hf O Hf O Hf Hf O O O O O Hf O Hf O O O O O Hf Hf O Hf Hf O O O O O O O O Sr O Eu Sr Eu Sr O O O O O Sr Sr O O Sr O", "tags": "11110010100100000000010111100001010100101010001010110011000111111111001122212222211122112112121211111212111212122212112122121212122112212111212211111111111111111", "positions_angstrom": [[7.17, 4.804, 9.054], [4.558, 2.962, 11.904], [9.229, 10.497, 11.273], [8.6, 6.57, 11.951], [0.617, 8.298, 5.713], [5.634, 7.336, 8.393], [5.48, 4.278, 11.483], [6.863, 6.361, 8.843], [9.035, 7.874, 12.897], [8.092, 10.269, 7.789], [0.619, 5.64, 5.848], [4.838, 7.703, 9.751], [3.835, 1.949, 5.223], [0.667, 4.243, 6.679], [4.625, 6.351, 7.567], [8.202, 0.136, 6.195], [4.425, 3.103, 7.464], [7.179, 9.641, 5.383], [0.771, 4.534, 8.277], [8.822, 2.155, 8.423], [4.677, 1.736, 8.302], [5.954, 4.141, 9.902], [8.435, 2.931, 7.056], [1.55, 1.609, 8.706], [9.03, 1.057, 12.452], [3.835, 6.906, 10.773], [3.512, 1.882, 11.224], [1.352, 7.004, 6.309], [7.817, 1.752, 6.072], [5.42, 7.312, 5.221], [9.778, 3.491, 6.356], [2.133, 9.827, 10.219], [3.579, 0.453, 5.866], [9.513, 8.988, 11.79], [2.006, 3.444, 6.246], [2.723, 9.683, 11.77], [9.753, 10.49, 5.714], [1.272, 7.04, 7.942], [1.823, 10.057, 13.033], [5.799, 8.831, 5.787], [3.967, 0.379, 11.798], [2.869, 7.014, 5.76], [2.036, 2.332, 11.542], [7.788, 0.97, 8.838], [6.238, 1.427, 8.626], [0.658, 9.84, 6.21], [8.531, 4.698, 9.945], [2.009, 0.063, 5.656], [3.293, 8.094, 11.758], [0.725, 9.852, 7.82], [7.83, 0.368, 10.365], [9.9, 7.242, 14.103], [3.978, 0.544, 7.444], [3.627, 3.347, 6.068], [10.433, 2.82, 16.612], [10.322, 0.373, 10.147], [5.976, 8.555, 7.38], [4.214, 4.76, 5.469], [7.401, 4.099, 7.579], [0.479, 1.718, 15.607], [6.731, 3.952, 12.417], [3.987, 1.894, 9.708], [9.419, 5.413, 11.15], [1.253, 5.964, 9.127], [6.736, 8.049, 14.691], [4.645, 5.707, 11.588], [1.179, 0.16, 9.165], [9.208, 2.405, 17.642], [4.566, 9.791, 5.305], [4.319, 6.324, 5.965], [0.132, 6.093, 10.274], [2.665, 6.084, 9.931], [6.809, 4.513, 22.247], [9.396, 2.76, 23.346], [4.146, 9.762, 23.338], [2.498, 4.536, 18.045], [9.398, 9.76, 23.343], [8.249, 1.013, 23.771], [5.4, 6.261, 21.762], [2.678, 6.262, 21.958], [1.562, 4.513, 22.25], [5.343, 6.413, 19.618], [4.17, 3.314, 18.025], [0.047, 2.698, 19.663], [9.395, 6.259, 23.345], [5.44, 4.516, 23.722], [9.281, 7.963, 19.773], [9.339, 4.504, 19.491], [0.189, 8.015, 23.712], [6.6, 8.016, 20.065], [6.06, 4.548, 20.105], [1.562, 8.013, 22.242], [1.352, 9.624, 18.081], [8.248, 4.513, 23.773], [1.295, 7.999, 20.102], [0.189, 4.508, 23.719], [7.683, 8.607, 13.48], [3.985, 8.07, 19.867], [2.526, 8.014, 18.326], [5.51, 2.566, 16.571], [1.229, 1.059, 20.138], [6.811, 8.008, 22.243], [6.621, 6.391, 18.053], [2.675, 2.765, 21.962], [4.098, 0.975, 19.559], [2.3, 4.916, 16.128], [6.52, 9.803, 18.259], [0.151, 2.755, 21.763], [5.246, 2.596, 19.723], [7.93, 6.259, 21.952], [1.05, 3.047, 17.824], [5.396, 2.771, 21.762], [6.812, 1.013, 22.244], [2.675, 9.763, 21.95], [0.058, 9.826, 19.581], [5.438, 1.014, 23.71], [5.559, 9.967, 16.372], [5.046, 9.767, 19.676], [8.249, 8.006, 23.771], [9.218, 6.576, 17.542], [7.924, 2.764, 21.957], [2.999, 8.016, 23.769], [9.083, 9.809, 18.047], [4.146, 2.764, 23.348], [1.23, 6.266, 18.166], [1.56, 1.012, 22.244], [2.206, 7.767, 16.225], [2.999, 1.011, 23.769], [3.841, 6.098, 18.254], [0.148, 9.764, 21.758], [5.44, 8.013, 23.715], [7.911, 8.06, 18.241], [7.885, 0.928, 18.401], [2.998, 4.516, 23.779], [4.147, 6.263, 23.348], [10.371, 6.276, 19.641], [5.398, 9.758, 21.755], [6.6, 1.018, 20.131], [6.544, 4.011, 15.845], [1.47, 4.407, 20.052], [0.154, 6.258, 21.765], [9.268, 1.095, 19.862], [0.189, 1.008, 23.717], [7.922, 9.76, 21.961], [2.097, 10.232, 15.706], [6.468, 6.499, 14.591], [0.514, 6.39, 16.003], [8.109, 4.887, 14.06], [7.98, 4.624, 17.682], [0.214, 2.892, 10.037], [9.847, 4.228, 15.968], [6.666, 2.717, 18.275], [4.135, 9.228, 17.574], [9.931, 4.265, 12.135], [6.888, 1.047, 16.406], [0.525, 2.079, 13.298], [6.528, 1.368, 12.498], [7.256, 8.544, 16.174], [4.386, 1.051, 15.767], [4.28, 6.409, 15.73], [5.303, 8.878, 14.68]]}, "structure_after_r2SCAN": {"cell_angstrom": [10.5, 10.5, 29.0], "elements": "Si O Si O O Si Si O Si O O O O Si O Si O O O O Si O Si O O Si Si Si O O O O Si O O Si O O O Si O O O Si O Si O O O O O O O Si Si O O O O O O O Si Si Si O Si O O Si O O Hf Hf Hf Hf Hf O O O Hf Hf O Hf Hf O O O O O O Hf O O O O O O Hf Hf O Hf O O O O O O Hf O O O Hf O Hf O Hf Hf O O O O O Hf O Hf O O O O O Hf Hf O Hf Hf O O O O O O O O Sr O Eu Sr Eu Sr O O O O O Sr Sr O O Sr O", "tags": "11110010100100000000010111100001010100101010001010110011000111111111001122212222211122112112121211111212111212122212112122121212122112212111212211111111111111111", "positions_angstrom": [[7.151, 4.798, 9.044], [4.565, 2.923, 11.924], [9.309, 10.607, 11.214], [8.502, 6.74, 11.744], [0.617, 8.298, 5.713], [5.634, 7.336, 8.393], [5.474, 4.236, 11.474], [6.863, 6.361, 8.843], [9.014, 8.037, 12.656], [8.092, 10.269, 7.789], [0.619, 5.64, 5.848], [4.832, 7.693, 9.745], [3.835, 1.949, 5.223], [0.667, 4.243, 6.679], [4.625, 6.351, 7.567], [8.202, 0.136, 6.195], [4.425, 3.103, 7.464], [7.179, 9.641, 5.383], [0.771, 4.534, 8.277], [8.822, 2.155, 8.423], [4.677, 1.736, 8.302], [5.95, 4.115, 9.89], [8.435, 2.931, 7.056], [1.59, 1.647, 8.651], [9.158, 1.176, 12.384], [3.833, 6.87, 10.755], [3.498, 1.866, 11.231], [1.352, 7.004, 6.309], [7.817, 1.752, 6.072], [5.42, 7.312, 5.221], [9.778, 3.491, 6.356], [2.12, 9.824, 10.168], [3.579, 0.453, 5.866], [9.655, 9.076, 11.598], [2.006, 3.444, 6.246], [2.699, 9.645, 11.72], [9.753, 10.49, 5.714], [1.272, 7.04, 7.942], [1.787, 9.944, 12.98], [5.799, 8.831, 5.787], [3.915, 0.348, 11.766], [2.869, 7.014, 5.76], [2.02, 2.334, 11.559], [7.788, 0.97, 8.838], [6.238, 1.427, 8.626], [0.658, 9.84, 6.21], [8.531, 4.709, 9.904], [2.009, 0.063, 5.656], [3.275, 8.059, 11.718], [0.725, 9.852, 7.82], [7.861, 0.398, 10.367], [9.77, 7.391, 13.907], [3.978, 0.544, 7.444], [3.627, 3.347, 6.068], [10.298, 3.115, 16.364], [10.343, 0.482, 10.047], [5.976, 8.555, 7.38], [4.214, 4.76, 5.469], [7.401, 4.099, 7.579], [0.324, 1.891, 15.499], [6.727, 3.977, 12.416], [3.992, 1.898, 9.715], [9.364, 5.535, 11.06], [1.253, 5.968, 9.116], [6.672, 8.497, 14.318], [4.624, 5.66, 11.555], [1.206, 0.199, 9.123], [9.038, 2.821, 17.389], [4.566, 9.791, 5.305], [4.319, 6.324, 5.965], [0.107, 6.176, 10.214], [2.66, 6.043, 9.918], [6.743, 4.866, 21.923], [9.33, 3.113, 23.021], [4.08, 10.116, 23.014], [2.389, 4.835, 17.826], [9.332, 10.113, 23.019], [8.183, 1.367, 23.447], [5.334, 6.614, 21.438], [2.612, 6.615, 21.634], [1.496, 4.866, 21.925], [5.246, 6.798, 19.334], [4.046, 3.626, 17.798], [-0.05, 3.04, 19.39], [9.329, 6.612, 23.021], [5.374, 4.869, 23.398], [9.194, 8.363, 19.468], [9.289, 4.857, 19.301], [0.123, 8.368, 23.387], [6.529, 8.398, 19.748], [6.115, 4.913, 19.695], [1.496, 8.366, 21.918], [1.263, 9.891, 17.775], [8.182, 4.866, 23.449], [1.213, 8.324, 19.797], [0.123, 4.862, 23.395], [7.742, 8.944, 13.166], [3.916, 8.423, 19.579], [2.468, 8.313, 18.02], [5.314, 2.916, 16.278], [1.143, 1.403, 19.818], [6.745, 8.361, 21.919], [6.429, 6.848, 17.719], [2.609, 3.118, 21.638], [4.035, 1.282, 19.241], [2.282, 5.147, 15.89], [6.445, 10.197, 17.912], [0.085, 3.108, 21.439], [5.138, 2.891, 19.426], [7.864, 6.612, 21.627], [0.903, 3.413, 17.565], [5.33, 3.124, 21.438], [6.746, 1.366, 21.92], [2.609, 10.117, 21.626], [-0.016, 10.167, 19.26], [5.372, 1.368, 23.386], [5.469, 10.358, 16.052], [4.999, 10.091, 19.352], [8.183, 8.359, 23.447], [9.082, 6.869, 17.363], [7.858, 3.118, 21.633], [2.933, 8.37, 23.444], [8.995, 10.159, 17.708], [4.08, 3.118, 23.024], [1.144, 6.57, 17.892], [1.494, 1.366, 21.92], [2.228, 8.004, 15.976], [2.933, 1.364, 23.445], [3.726, 6.377, 18.078], [0.082, 10.117, 21.434], [5.374, 8.366, 23.39], [7.826, 8.431, 17.925], [7.811, 1.272, 18.089], [2.932, 4.869, 23.455], [4.081, 6.616, 23.023], [10.269, 6.671, 19.337], [5.332, 10.112, 21.431], [6.531, 1.359, 19.827], [6.176, 4.52, 15.668], [1.431, 4.709, 19.772], [0.088, 6.611, 21.44], [9.184, 1.424, 19.533], [0.123, 1.361, 23.393], [7.856, 10.113, 21.637], [1.972, 10.455, 15.406], [6.248, 6.99, 14.139], [0.498, 6.61, 15.686], [7.912, 5.228, 13.959], [7.704, 4.964, 17.678], [0.224, 2.918, 10.02], [9.83, 4.455, 15.549], [6.489, 2.955, 17.94], [4.092, 9.506, 17.262], [9.881, 4.475, 12.122], [6.753, 1.449, 15.994], [0.402, 2.586, 13.274], [6.523, 1.172, 12.628], [7.119, 8.854, 15.862], [4.199, 1.382, 15.556], [4.36, 6.543, 15.589], [5.484, 9.628, 14.165]]}, "run_times": ["melt and quench of 2 cells with the learned potential PET-MAD, 64 runs (161 atoms): 1,931 to 5,747 s each on 4 vCPUs (AMD EPYC, Intel Xeon).", "r²SCAN relaxation in VASP, 128 runs (161 atoms): 1,063 to 5,224 s each on 16 vCPUs (AMD EPYC, Intel Xeon).", "HSE06 single point in VASP, 4 runs (161 atoms): 1,303 to 2,457 s each on 16 vCPUs (AMD EPYC, Intel Xeon)."]}